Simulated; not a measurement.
{"film": "amorphous In–Ga oxide (In:Ga = 1:5)", "defect": "an oxygen vacancy", "method": "Plane-wave PAW DFT in VASP 6.6.1, with the potentials In_d, Ga_d_GW, Zn, O and H, at 450 eV, in a periodic amorphous cell of about 72 metal atoms, made self-consistent at the one k-point (¼, ¼, ¼). Each run begins with a rough one in PBEsol, which in a charged cell gives a BRMIX warning, as it starts from neutral atoms. Every run is a single point at a structure that r²SCAN relaxed in our DFT code, in a cell that a learned potential had quenched. A defect's structure is a minimum from a search about one site. It needn't be the lowest there, nor its charge the stable one. The cell has one defect for about 100 O, and a uniform background cancels any charge. Its O are matched to the perfect film's by the least movement, which also names any vacant site, and a distance from the defect is from the nearest of that site and its H. The O K edge is the absorption of X-rays by one O's 1s electron, in the dipole approximation, as the mean of three polarisations. The cell is made self-consistent, without spin, with a whole 1s electron or half of one taken from that O and from the cell, in the meta-GGA r²SCAN or LAK. With that density held, the empty levels are found at four special k-points. A line's energy is its level, plus the cost in total energy of the whole hole in the same functional, plus one constant for each method, which puts crystalline ZnO's highest peak at 537.6 eV, the median of seven published spectra, which span 1.1 eV. Lines are Gaussians, 1 eV wide at half height, and there are no vibrations or excitations of a second electron. Everything is for 528 to 548 eV. The edge is where the cross-section first reaches 0.25 Mb, the mean energy is weighted by it, and a peak is a maximum that stands out by 3% of the highest. An initial-state shift is the depth of r²SCAN's 1s level with no hole, less the mean in the perfect cell. For that, the levels of the half of the atoms that lie furthest from the defect are aligned with the perfect cell's. The O is the hydroxyl's, or at a vacancy the one within 4 Å whose level the vacancy changes most, up or down. It's compared with the O at the same site of the perfect film. A film's spectrum would be the mean over all its O. In, Ga and Zn count as bonded to O within 2.65, 2.35 and 2.5 Å, and to H within 2.45, 2.2 and 2.25, and H to O within 1.3. Sites with no such form, which can be most of them, give no value. Two sites that lead to one form count once, and a quantity is over those that have it in all its methods.", "film's_making": "The film is modelled by 8 cubic, periodic and stoichiometric cells of 180 atoms, with no surface and no hydrogen of their own. A learned potential cooled each from a melt, at 10 K/ps from 1,900 to 700 K, at no pressure. r²SCAN relaxed the cells to zero pressure, though a cube keeps a shear stress of about 1 GPa, and aged them: it put a vacancy (neutral, and +2) or a proton at each O, or a hydride beside each metal atom, relaxed, undid that and relaxed again, and kept any form that was over 0.04 eV lower with no O–O or metal–metal bond. A wider search can still find lower ones. A sputtered or ALD film isn't made so, and its structure may differ.", "known_errors": "At three sites in r²SCAN with a whole hole, a 3×3×3 mesh in place of the four k-points changed the cross-section by 1% on average, and moved the edge and peaks by at most 0.1 eV, though a faint peak can come or go. No larger cell was tried, and no second code has repeated a spectrum.", "lab_check": "Six measured peaks of crystalline β-Ga₂O₃, In₂O₃ and Mg(OH)₂ were compared with our nearest ones. On the scale that we had fixed beforehand, from the highest peaks of ZnO and MgO, r²SCAN's with a whole hole were 1.0 eV off on average, or 30% of the peaks' spacing, which misses our bar of 15%. That matched different peaks of MgO, so after seeing the spectra we set the scale here on ZnO alone. On it the miss is 0.5 eV (15%) with a whole hole in either functional, which is no fresh test. Half a hole does as well on the oxides, but gives no separate first peak in the hydroxide. The heights weren't checked, and we found no measured spectrum of a film like these or of a defect.", "summary_of": "O K edges", "density_g/cm³": 5.5, "cells": 8, "the change from the perfect film in the edge of the most changed O within 4 Å at charge +2, in eV": {"values": 38, "how_many_of_those_are_of_a_form_that": {"lies over another that a wider search found at its site": 9, "leaves a lasting rearrangement of the film": 20, "relaxes to another structure in HSE06": 2}, "mean": {"r²SCAN, whole hole": -0.07, "r²SCAN, half a hole": -0.12, "LAK, whole hole": -0.11}, "standard_deviation": {"r²SCAN, whole hole": 0.73, "r²SCAN, half a hole": 0.7, "LAK, whole hole": 0.75}, "least": {"r²SCAN, whole hole": -2.02, "r²SCAN, half a hole": -1.84, "LAK, whole hole": -2.09}, "most": {"r²SCAN, whole hole": 0.9, "r²SCAN, half a hole": 0.87, "LAK, whole hole": 0.9}, "mean_by_the_atom's_neighbours,_or_for_a_hydroxyl's_H_by_its_O's": {"Ga2 (4 values)": {"r²SCAN, whole hole": -1.4, "r²SCAN, half a hole": -1.35, "LAK, whole hole": -1.36}, "Ga3 (20 values)": {"r²SCAN, whole hole": 0.27, "r²SCAN, half a hole": 0.23, "LAK, whole hole": 0.25}, "In2Ga2 (4 values)": {"r²SCAN, whole hole": 0.24, "r²SCAN, half a hole": 0.2, "LAK, whole hole": 0.21}, "InGa2 (6 values)": {"r²SCAN, whole hole": -0.21, "r²SCAN, half a hole": -0.39, "LAK, whole hole": -0.41}}}, "the change from the perfect film in the edge of the most changed O within 4 Å at charge 0, in eV": {"values": 32, "how_many_of_those_are_of_a_form_that": {"leaves a lasting rearrangement of the film": 6}, "mean": {"r²SCAN, whole hole": -0.39, "r²SCAN, half a hole": -0.48, "LAK, whole hole": -0.39}, "standard_deviation": {"r²SCAN, whole hole": 0.46, "r²SCAN, half a hole": 0.45, "LAK, whole hole": 0.45}, "least": {"r²SCAN, whole hole": -1.32, "r²SCAN, half a hole": -1.58, "LAK, whole hole": -1.38}, "most": {"r²SCAN, whole hole": 0.46, "r²SCAN, half a hole": 0.39, "LAK, whole hole": 0.45}, "mean_by_the_atom's_neighbours,_or_for_a_hydroxyl's_H_by_its_O's": {"Ga2 (4 values)": {"r²SCAN, whole hole": -1.07, "r²SCAN, half a hole": -0.97, "LAK, whole hole": -1.01}, "Ga3 (15 values)": {"r²SCAN, whole hole": -0.25, "r²SCAN, half a hole": -0.42, "LAK, whole hole": -0.27}, "InGa2 (11 values)": {"r²SCAN, whole hole": -0.31, "r²SCAN, half a hole": -0.37, "LAK, whole hole": -0.3}}}, "the change from the perfect film in the mean energy of the most changed O within 4 Å at charge +2, in eV": {"values": 38, "how_many_of_those_are_of_a_form_that": {"lies over another that a wider search found at its site": 9, "leaves a lasting rearrangement of the film": 20, "relaxes to another structure in HSE06": 2}, "mean": {"r²SCAN, whole hole": -0.25, "r²SCAN, half a hole": -0.28, "LAK, whole hole": -0.28}, "standard_deviation": {"r²SCAN, whole hole": 0.25, "r²SCAN, half a hole": 0.28, "LAK, whole hole": 0.24}, "least": {"r²SCAN, whole hole": -0.76, "r²SCAN, half a hole": -0.97, "LAK, whole hole": -0.75}, "most": {"r²SCAN, whole hole": 0.27, "r²SCAN, half a hole": 0.27, "LAK, whole hole": 0.24}, "mean_by_the_atom's_neighbours,_or_for_a_hydroxyl's_H_by_its_O's": {"Ga2 (4 values)": {"r²SCAN, whole hole": -0.47, "r²SCAN, half a hole": -0.59, "LAK, whole hole": -0.51}, "Ga3 (20 values)": {"r²SCAN, whole hole": -0.23, "r²SCAN, half a hole": -0.23, "LAK, whole hole": -0.25}, "In2Ga2 (4 values)": {"r²SCAN, whole hole": -0.19, "r²SCAN, half a hole": -0.23, "LAK, whole hole": -0.21}, "InGa2 (6 values)": {"r²SCAN, whole hole": -0.13, "r²SCAN, half a hole": -0.13, "LAK, whole hole": -0.15}}}, "the change from the perfect film in the mean energy of the most changed O within 4 Å at charge 0, in eV": {"values": 32, "how_many_of_those_are_of_a_form_that": {"leaves a lasting rearrangement of the film": 6}, "mean": {"r²SCAN, whole hole": -0.02, "r²SCAN, half a hole": -0.1, "LAK, whole hole": -0.02}, "standard_deviation": {"r²SCAN, whole hole": 0.26, "r²SCAN, half a hole": 0.28, "LAK, whole hole": 0.26}, "least": {"r²SCAN, whole hole": -0.65, "r²SCAN, half a hole": -0.7, "LAK, whole hole": -0.67}, "most": {"r²SCAN, whole hole": 0.44, "r²SCAN, half a hole": 0.5, "LAK, whole hole": 0.45}, "mean_by_the_atom's_neighbours,_or_for_a_hydroxyl's_H_by_its_O's": {"Ga2 (4 values)": {"r²SCAN, whole hole": -0.1, "r²SCAN, half a hole": -0.21, "LAK, whole hole": -0.11}, "Ga3 (15 values)": {"r²SCAN, whole hole": -0.01, "r²SCAN, half a hole": -0.1, "LAK, whole hole": -0.02}, "InGa2 (11 values)": {"r²SCAN, whole hole": -0.02, "r²SCAN, half a hole": -0.08, "LAK, whole hole": -0.02}}}, "the edge of the most changed O within 4 Å at charge +2, in eV": {"values": 38, "how_many_of_those_are_of_a_form_that": {"lies over another that a wider search found at its site": 9, "leaves a lasting rearrangement of the film": 20, "relaxes to another structure in HSE06": 2}, "mean": {"r²SCAN, whole hole": 532.44, "r²SCAN, half a hole": 532.46, "LAK, whole hole": 532.34}, "standard_deviation": {"r²SCAN, whole hole": 0.61, "r²SCAN, half a hole": 0.6, "LAK, whole hole": 0.63}, "least": {"r²SCAN, whole hole": 529.95, "r²SCAN, half a hole": 530.08, "LAK, whole hole": 529.85}, "most": {"r²SCAN, whole hole": 533.41, "r²SCAN, half a hole": 533.64, "LAK, whole hole": 533.38}, "mean_by_the_atom's_neighbours,_or_for_a_hydroxyl's_H_by_its_O's": {"Ga2 (4 values)": {"r²SCAN, whole hole": 531.58, "r²SCAN, half a hole": 531.77, "LAK, whole hole": 531.55}, "Ga3 (20 values)": {"r²SCAN, whole hole": 532.73, "r²SCAN, half a hole": 532.79, "LAK, whole hole": 532.64}, "In2Ga2 (4 values)": {"r²SCAN, whole hole": 532.54, "r²SCAN, half a hole": 532.43, "LAK, whole hole": 532.47}, "InGa2 (6 values)": {"r²SCAN, whole hole": 532.37, "r²SCAN, half a hole": 532.22, "LAK, whole hole": 532.16}}}, "the edge of the most changed O within 4 Å at charge 0, in eV": {"values": 32, "how_many_of_those_are_of_a_form_that": {"leaves a lasting rearrangement of the film": 6}, "mean": {"r²SCAN, whole hole": 532.08, "r²SCAN, half a hole": 532.08, "LAK, whole hole": 532.02}, "standard_deviation": {"r²SCAN, whole hole": 0.52, "r²SCAN, half a hole": 0.55, "LAK, whole hole": 0.53}, "least": {"r²SCAN, whole hole": 531.16, "r²SCAN, half a hole": 531.11, "LAK, whole hole": 531.06}, "most": {"r²SCAN, whole hole": 533.06, "r²SCAN, half a hole": 533.06, "LAK, whole hole": 533.03}, "mean_by_the_atom's_neighbours,_or_for_a_hydroxyl's_H_by_its_O's": {"Ga2 (4 values)": {"r²SCAN, whole hole": 531.42, "r²SCAN, half a hole": 531.68, "LAK, whole hole": 531.37}, "Ga3 (15 values)": {"r²SCAN, whole hole": 532.31, "r²SCAN, half a hole": 532.31, "LAK, whole hole": 532.25}, "InGa2 (11 values)": {"r²SCAN, whole hole": 532.06, "r²SCAN, half a hole": 532.0, "LAK, whole hole": 532.02}}}, "the mean energy of the most changed O within 4 Å at charge +2, in eV": {"values": 38, "how_many_of_those_are_of_a_form_that": {"lies over another that a wider search found at its site": 9, "leaves a lasting rearrangement of the film": 20, "relaxes to another structure in HSE06": 2}, "mean": {"r²SCAN, whole hole": 538.61, "r²SCAN, half a hole": 539.0, "LAK, whole hole": 538.56}, "standard_deviation": {"r²SCAN, whole hole": 0.25, "r²SCAN, half a hole": 0.29, "LAK, whole hole": 0.25}, "least": {"r²SCAN, whole hole": 538.06, "r²SCAN, half a hole": 538.23, "LAK, whole hole": 537.95}, "most": {"r²SCAN, whole hole": 539.23, "r²SCAN, half a hole": 539.57, "LAK, whole hole": 539.16}, "mean_by_the_atom's_neighbours,_or_for_a_hydroxyl's_H_by_its_O's": {"Ga2 (4 values)": {"r²SCAN, whole hole": 538.47, "r²SCAN, half a hole": 538.86, "LAK, whole hole": 538.39}, "Ga3 (20 values)": {"r²SCAN, whole hole": 538.67, "r²SCAN, half a hole": 539.11, "LAK, whole hole": 538.63}, "In2Ga2 (4 values)": {"r²SCAN, whole hole": 538.47, "r²SCAN, half a hole": 538.75, "LAK, whole hole": 538.45}, "InGa2 (6 values)": {"r²SCAN, whole hole": 538.65, "r²SCAN, half a hole": 539.03, "LAK, whole hole": 538.61}}}, "the mean energy of the most changed O within 4 Å at charge 0, in eV": {"values": 32, "how_many_of_those_are_of_a_form_that": {"leaves a lasting rearrangement of the film": 6}, "mean": {"r²SCAN, whole hole": 538.76, "r²SCAN, half a hole": 539.08, "LAK, whole hole": 538.74}, "standard_deviation": {"r²SCAN, whole hole": 0.25, "r²SCAN, half a hole": 0.28, "LAK, whole hole": 0.25}, "least": {"r²SCAN, whole hole": 538.15, "r²SCAN, half a hole": 538.37, "LAK, whole hole": 538.15}, "most": {"r²SCAN, whole hole": 539.25, "r²SCAN, half a hole": 539.63, "LAK, whole hole": 539.28}, "mean_by_the_atom's_neighbours,_or_for_a_hydroxyl's_H_by_its_O's": {"Ga2 (4 values)": {"r²SCAN, whole hole": 538.74, "r²SCAN, half a hole": 539.05, "LAK, whole hole": 538.7}, "Ga3 (15 values)": {"r²SCAN, whole hole": 538.88, "r²SCAN, half a hole": 539.24, "LAK, whole hole": 538.85}, "InGa2 (11 values)": {"r²SCAN, whole hole": 538.68, "r²SCAN, half a hole": 538.98, "LAK, whole hole": 538.65}}}}